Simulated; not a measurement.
{"formula": "Rb2Pd2NpTe4", "space_group": "C2/m", "property": "Bader charges", "method": {"name": "r²SCAN+rVV10, with Bader's analysis of the density", "program": "our DFT code", "known_error": "In our tests on over 100 crystals, our DFT code's and VASP's mean charges of an element differed by 0.01 e in the median, and by about 0.3 e at most, in perchlorates, where our DFT code's match a calculation with all the electrons."}, "notes": ["Sites are numbered by element in the order of the structure's list, and are given only where an element's atoms differ by 0.05 e or more.", "A Bader charge is not an oxidation state: in a salt it's usually smaller, and in an alloy it also counts how the atoms share the space.", "Our own script averages the atoms' charges, and gives any maximum of the density on a bond between two like atoms of a non-metal or metalloid to those atoms.", "Electrons between the atoms, as in an electride, count as an atom's unless the density has a maximum there.", "The values leave out spin–orbit coupling.", "The remaining notes are on the crystal's structure and ground state.", "A partly filled 5f shell has several states in r²SCAN, and a calculation can end in one that is up to 0.1 eV per atom above the lowest, with another gap and another ranking of the magnetic orders. In our tests, r²SCAN's volumes for metals with moments on uranium, plutonium or americium ran from 6% too small to 15% too large.", "The ground state's moments on neptunium are the spins alone, without the orbital moments that spin–orbit coupling brings. The real moments on neptunium, and their order, may be quite different, and in many such metals they vanish.", "DFT can miss strong correlation in the 5f bands of neptunium, so the real states at the Fermi level may be quite different.", "r²SCAN+rVV10 can give a metal moments that are too large, or that the real one lacks, and can choose the wrong order."], "structure": {"cell": {"a": 15.813, "b": 4.349, "c": 8.655, "beta": 108.26}, "sites": [["Rb", "4i", 0.1336, 0, 0.5626], ["Pd", "4i", 0.3172, 0, 0.0089], ["Np", "2a", 0, 0, 0], ["Te", "4i", 0.2006, 0, 0.177], ["Te", "4i", 0.4841, 0, 0.2413]], "relaxed_in": "r²SCAN+rVV10", "starting_structure": "a calculated one from the Alexandria database"}, "values": {"mean_charges_e": {"Rb": 0.77, "Pd": -0.2, "Np": 1.63, "Te": -0.69}, "charges_of_unlike_sites_e": {"Te1": -0.44, "Te2": -0.94}, "mean_basin_volumes_Å3": {"Rb": 28.7, "Pd": 21.5, "Np": 22.0, "Te": 40.0}}, "ground_state": {"method": "r²SCAN+rVV10", "program": "our DFT code", "energy_above_hull_meV_per_atom": 79, "magnetic_order": "antiferromagnetic"}, "run_times": {"this_property": ["Our DFT code, r²SCAN+rVV10 single point with Bader charges (18 atoms, 225 k-points, spin-polarised): 6.8 min on 32 vCPUs (Intel Xeon)."]}}